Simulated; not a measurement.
{"formula": "MgHf2O5", "space_group": "Cmcm", "property": "surface energy and band edges", "of": {"face": "(1 1 0)", "termination": "2 O, with O at 0.29 Å beneath it as cut"}, "method": {"name": "r²SCAN on a slab, with HSE06 for the band edges that are marked so", "program": "dft", "known_error": "In our tests on ten faces, ionisation energies were on average 0.4 eV off in HSE06 and 0.8 in r²SCAN, and up to 1.1 and 1.7 too low (MgO), and seven faces' affinities 0.3 and 0.4 eV off on average, and up to 0.9 and 1.2; the surface energy is untested."}, "notes": ["The band edges are the crystal's own, and leave out the face's states in the gap.", "The cut breaks 7.0 Hf–O (2.06 Å) and 3.5 Mg–O (2.17 Å) bonds per nm², for the two new faces together.", "The slab is bare and stoichiometric. A learned potential (PET-OMat) chose its cut and starting positions, from which r²SCAN relaxed it, with its middle held. A reconstruction may have been missed.", "The values leave out spin–orbit coupling.", "The remaining notes are on the crystal's structure and ground state.", "The gap in r²SCAN is typically 20 to 30% too narrow, by our tests."], "caution": "Some of these results are doubtful; see the notes after them.", "values": {"surface_energy_J_per_m2": 1.04, "ionisation_energy_eV": 7.0, "electron_affinity_eV": 1.58, "ionisation_energy_hse06_eV": 7.75, "electron_affinity_hse06_eV": 1.3, "gap_at_face_eV": 4.95, "filled_surface_states_above_valence_top_eV": 0.29, "empty_surface_states_below_conduction_bottom_eV": 0.18, "tensile_surface_stress_averaged_over_directions_N_per_m": 1.4, "outer_atoms_move_out_from_slab_middle_A": {"O": -0.08}}, "structure": {"cell": {"a": 3.953, "b": 10.297, "c": 10.407}, "sites": [["Mg", "4c", 0, 0.1854, 0.25], ["Hf", "8f", 0, 0.1369, 0.5684], ["O", "4c", 0, 0.7717, 0.25], ["O", "8f", 0, 0.0491, 0.1136], ["O", "8f", 0, 0.3063, 0.0672]], "relaxed_in": "r²SCAN", "starting_structure": "a guess, made by putting other elements into another crystal's structure, and relaxing or resizing it with learned potentials", "slab": {"atoms": 80, "thickness_A": 18.5, "surface_cell": {"a": 5.51, "b": 10.41, "gamma": 90.0}}}, "ground_state": {"method": "r²SCAN", "program": "dft", "energy_above_hull_meV_per_atom": 42, "magnetic_order": "none"}, "notes_on_the_results": {"notes": ["The surface stress isn't converged with thickness: a thinner slab gives 1.1 N/m."]}, "run_times": {"this_property": ["The learned potential PET-OMat, first guess at the structure, which DFT may not use (16 atoms): 8 s on 4 vCPUs (Intel Xeon).", "The learned potential PET-OMat, screening and relaxations of candidate slabs, 3 runs (at most 128 atoms): from 58 s (1 face) to 9.5 min (15 faces) on 16 vCPUs (AMD EPYC), summing to 12 min.", "r²SCAN relaxation in a fixed cell, 7 runs (cell with vacuum): from 22 s (32 atoms, 10 k-points, 5 steps) to 84 s (144 atoms, 4 k-points, 8 steps) on 16 vCPUs (AMD EPYC), summing to 5.2 min.", "r²SCAN relaxation in a fixed cell (16 atoms, 15 k-points, cell with vacuum, 6 steps): 33 s on 4 vCPUs (AMD EPYC).", "r²SCAN single point, 8 runs (cell with vacuum): from 17 s (32 atoms, 36 k-points) to 56 s (144 atoms, 4 k-points) on 16 vCPUs (AMD EPYC), summing to 4.2 min.", "r²SCAN single point, 9 runs: from 10 s (16 atoms, 16 k-points, cell with vacuum) to 56 s (32 atoms, 12 k-points, cell with vacuum) on 4 vCPUs (AMD EPYC), summing to 4.0 min.", "r²SCAN single point with band energies, 4 runs (cell with vacuum): from 43 s (32 atoms, 36 k-points, bands at 43 k-points) to 2.2 min (144 atoms, 4 k-points, bands at 12 k-points) on 16 vCPUs (AMD EPYC), summing to 5.4 min.", "r²SCAN single point with band energies, 2 runs (16 atoms, bands at 1 k-point): 8 s (24 k-points) and 10 s (48 k-points) on 4 vCPUs (AMD EPYC).", "HSE06 single point with band energies (16 atoms, 24 k-points, bands at 2 k-points): 13 s on 16 vCPUs (AMD EPYC).", "HSE06 single point, 4 runs (cell with vacuum): from 35 s (16 atoms, 16 k-points) to 4.6 min (96 atoms, 4 k-points) on 16 vCPUs (AMD EPYC), summing to 8.0 min.", "Together these used 9.7 vCPU-hours.", "These runs were for 4 cuts of its faces together."]}}